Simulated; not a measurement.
{"formula": "Rb2Sc3F11", "space_group": "P2_1/m", "property": "relaxed structure and formation energy", "method": {"name": "r²SCAN", "program": "dft", "known_error": "On oxides and halides in our tests, it missed measured formation enthalpies by 0.07 eV per atom and volumes by 1% on average. Its competing phases and elements may have used any of our builds. Put on one zero, their energies agreed within 0.13 meV per atom in nine of ten, but about one magnetic run in fifty ended in another state."}, "notes": ["The hull is built from a list of measured and predicted phases of these elements, in the same method. Most of those were relaxed by a learned potential and then loosely by DFT, which in a few left the potential's cell as it was.", "In our tests the cohesive energies of 22 transition metals missed by 0.4 eV per atom on average, and a compound carries its elements' errors in proportion.", "A label such as Rb1 counts that element's sites, in the structure's order.", "The formation energy is relative to bcc Rb, hcp Sc (ferromagnetic in r²SCAN, unlike the real metal; the moments lower that metal by about 40 meV per Sc atom) and F₂ molecules.", "Our list of phases has no other structure of this formula, so none was compared.", "The gap of a halide in r²SCAN is typically 25 to 35% too narrow, by our tests."], "values": {"formation_energy_eV_per_atom": -3.998, "energy_above_hull_meV_per_atom": 5, "cohesive_energy_eV_per_atom": 5.45, "band_gap_eV": 6.42, "gap_is_direct": true, "least_direct_gap_eV": 6.42, "density_g_per_cm3": 3.51, "volume_Å3_per_atom": 15.23, "magnetic_order": "none", "dimensions_of_bonding": 3, "is_polar": false, "nearest_neighbours_Å": {"Sc–F": 1.97, "Rb–F": 2.83}, "neighbours": {"Rb1": "9 F at 2.88 to 3.27 Å [3 more F at 3.66 to 3.70 Å]", "Rb2": "10 F at 2.83 to 3.32 Å [1 more F at 3.64 Å]", "Sc1": "6 F (2 at 1.97, 2 at 2.03 and 2 at 2.07 Å) [ScF₆ octahedron]", "Sc2": "7 F at 2.02 to 2.11 Å [ScF₇ pentagonal bipyramid]", "F1": "2 Sc at 2.07 Å (151° apart) and 2 Rb at 3.14 and 3.27 Å", "F2 and F4": "2 Sc at 2.03 to 2.06 Å (167 to 170° apart)", "F3": "2 Sc at 2.02 Å (162° apart) and 1 Rb at 3.04 Å", "F5 and F7": "2 Sc at 2.09 to 2.11 Å (111° apart) and 2 Rb at 2.88 to 3.04 Å", "F6": "1 Sc at 1.97 Å and 4 Rb at 2.83 to 3.32 Å"}, "shortest_distances_of_other_pairs_Å": {"Sc–Sc": 3.47, "Rb–Rb": 3.6, "Rb–Sc": 3.91}, "lowest_mixture_of_other_formulas": [{"formula": "RbSc2F7", "space_group": "Cmmm", "share_of_atoms": 0.833, "formation_energy_eV_per_atom": -4.064, "structure_is_by_analogy": true}, {"formula": "Rb2ScF5", "space_group": "C2/m", "share_of_atoms": 0.167, "formation_energy_eV_per_atom": -3.697, "structure_is_by_analogy": true}], "energy_above_that_mixture_meV_per_atom": 5}, "structure": {"cell": {"a": 6.538, "b": 8.014, "c": 9.816, "beta": 108.62}, "sites": [["Rb", "2e", 0.3889, 0.25, 0.8157], ["Rb", "2e", 0.5769, 0.25, 0.2026], ["Sc", "2a", 0, 0, 0], ["Sc", "4f", 0.2194, 0.5018, 0.4368], ["F", "2e", 0.0842, 0.25, 0.0233], ["F", "2e", 0.2154, 0.25, 0.4178], ["F", "2e", 0.7643, 0.25, 0.5284], ["F", "4f", 0.1155, 0.5303, 0.2168], ["F", "4f", 0.1171, 0.0121, 0.62], ["F", "4f", 0.2891, 0.5449, 0.9875], ["F", "4f", 0.4976, 0.018, 0.6195]], "relaxed_in": "r²SCAN", "before_relaxation": {"source": "a guess, made by putting other elements into another crystal's structure, and relaxing or resizing it with learned potentials", "space_group": "P2_1/m", "cell": {"a": 6.563, "b": 8.038, "c": 9.873, "beta": 108.69}, "sites": [["Rb", "2e", 0.3935, 0.25, 0.811], ["Rb", "2e", 0.592, 0.25, 0.2002], ["Sc", "2a", 0, 0, 0], ["Sc", "4f", 0.2193, 0.5009, 0.4368], ["F", "2e", 0.0729, 0.25, 0.0123], ["F", "2e", 0.2175, 0.25, 0.4317], ["F", "2e", 0.771, 0.25, 0.5418], ["F", "4f", 0.1135, 0.5155, 0.2171], ["F", "4f", 0.1175, 0.0052, 0.6196], ["F", "4f", 0.2915, 0.5412, 0.9925], ["F", "4f", 0.4974, 0.0082, 0.6195]]}}, "notes_on_the_results": {"notes": ["DFT reaches this structure both by itself and after a learned potential has taken the relaxation's first steps. No distortion of lower symmetry was looked for, except any that an order of spins or orbitals brings, so the crystal may be unstable against one.", "Through its 6 F, Sc1 shares corners with 4 Sc (Sc–F–Sc 151 to 167°). Through its 7 F, Sc2 shares edges with 2 Sc, and corners with 3 Sc. That count leaves out Rb.", "The relaxed crystal is itself among the listed phases, one built by analogy with a form of Rb₂In₃F₁₁.", "No moments survive from a start with parallel spins.", "The band gap is direct, at the zone-boundary point k = (0, 0, 0.5). The valence bands are as high at Γ, to within 0.01 eV. Here k is in the reciprocal axes of the conventional cell."]}, "run_times": {"relaxation_and_ground_state": ["The learned potential PET-MAD, first guess at the structure, which DFT may not use (32 atoms): 15 s on 4 vCPUs (Intel Xeon).", "r²SCAN single point, 3 runs (32 atoms): from 18 s (24 k-points, spin-polarised) to 22 s (72 k-points) on 16 vCPUs (Intel Xeon), summing to 61 s.", "r²SCAN relaxation, 2 runs (32 atoms, 5 steps): 13 s (24 k-points) and 26 s (18 k-points) on 16 vCPUs (Intel Xeon).", "r²SCAN single point with band energies, 3 runs (32 atoms, 24 k-points): from 8 s (bands at 10 k-points) to 19 s (bands at 73 k-points) on 16 vCPUs (Intel Xeon), summing to 45 s.", "Together these used 40 vCPU-minutes."]}}